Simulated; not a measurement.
{"formula": "LiTaO3", "space_group": "R-3", "property": "spin–orbit splittings at the band edges", "method": {"name": "r²SCAN with spin–orbit coupling", "program": "dft", "known_error": "In our tests on 11 semiconductors with no atom heavier than tellurium, r²SCAN's split-off energies were typically 5% under the measured ones (in Carrier and Wei, arXiv:cond-mat/0403409), while its gaps are usually too narrow, and its spin splittings have had only one test against measurement (Sakano et al., arXiv:1205.3005)."}, "notes": ["The bands, and so the gap, were made self-consistent with spin–orbit coupling, with no atom moved.", "The crystal has an inversion, which with time reversal keeps every level twofold, so no band's spins are split.", "Coordinates of k are in the reciprocal axes of the conventional cell.", "The remaining notes are on the crystal's structure and ground state.", "In a wide-gap oxide of Ti, V, Nb, Ta, Mo or W, the gap in r²SCAN is typically 0 to 15% below the measured edge of absorption, by our tests."], "values": {"r²SCAN_gap_without_the_coupling_eV": 5.0, "r²SCAN_gap_with_the_coupling_eV": 4.98, "valence_top_at": "near k = (0.51, −0.49, 0.4)", "conduction_bottom_at": "near k = (0.24, 0.3, 0.47)", "valence_spin_splitting_meV": 0, "valence_spin_splitting_coefficient_α_eV_Å": 0, "conduction_spin_splitting_meV": 0, "conduction_spin_splitting_coefficient_α_eV_Å": 0}, "measured": ["Measured on LiTaO3 (R3c): band gap 4.7 eV.", "Measured on LiTaO3 (R3c): band gap 4.8 eV (powder, UV-vis diffuse reflectance).", "Measured on LiTaO3 (R3c): band gap 4.8 eV."], "structure": {"cell": {"a": 5.213, "c": 14.243}, "sites": [["Li", "6c", 0, 0, 0.1414], ["Ta", "6c", 0, 0, 0.3522], ["O", "18f", 0.0162, 0.3794, 0.9226]], "relaxed_in": "r²SCAN", "starting_structure": "a calculated one from the Open Quantum Materials Database"}, "ground_state": {"method": "r²SCAN", "program": "dft", "energy_above_hull_meV_per_atom": 53, "magnetic_order": "none"}, "notes_on_the_results": {"notes": ["Without the coupling, neither edge is a threefold level that lies clear of the other bands, so no split-off energy is given.", "The remaining notes are on the crystal's structure and ground state.", "The crystal lies 53 meV per atom above another structure of this formula, a measured one (COD 2101846) in space group R3c."]}, "run_times": {"this_property": ["r²SCAN+SOC single point with band energies (10 atoms, 98 k-points, with a search for the band edges over many further k-points): 7 s on 16 vCPUs (AMD EPYC)."]}}